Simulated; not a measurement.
{"formula": "Mn2AlC", "space_group": "P6_3/mmc", "property": "optical response and colour of a metal", "method": {"name": "r²SCAN", "program": "dft", "known_error": "In our tests on 21 metals, its reflectance near 633 nm missed the measured one by 4 percentage points in the median, but by 19 to 28 in copper, TiN and AuAl₂, and in an earlier test by 38 in VN."}, "notes": ["The spectrum is that of independent particles, without local fields or spin–orbit coupling. The free electrons' damping isn't calculated, but taken as 0.1 eV. The transitions between bands are smeared by 0.1 eV, and their lifetimes, which would smooth peaks and dips, are left out.", "A reflectance is a flat surface's at normal incidence, and the colour is that of its mirror reflection in daylight. They and ε are means over polarisations. The film is free-standing and has that mean ε, and the sunlight is AM1.5G. The sphere is far smaller than the wavelength, and a value for a range is a mean over photon energy. The dip is the lowest clear local minimum from 390 to 750 nm, and its place is only rough.", "These are the figures of the magnetic order that is given, and can change much with that order. The plasma energy and colour can be far off if the moments are false.", "The lowest plasmon is taken as the first energy at which ε₁ rises through zero with an ε₂ under 2, or under 5 if that zero is sharp. The strongest peak of energy loss can lie far higher. Over 8 eV ε₁ often grazes zero, so the plasmon can be many eV wide, and another zero could have counted. Its energy hasn't been tested against measurement.", "The remaining notes are on the crystal's structure and ground state.", "r²SCAN can give a metal moments that are too large, or that the real one lacks, and can choose the wrong order."], "structure": {"cell": {"a": 2.854, "c": 12.805}, "sites": [["Mn", "4f", "1/3", "2/3", 0.5851], ["Al", "2c", "1/3", "2/3", 0.25], ["C", "2a", 0, 0, 0]], "relaxed_in": "r²SCAN", "starting_structure": "a calculated one, made by putting other elements into a structure from the Materials Project or the Crystallography Open Database and relaxing it with the learned potential PET-OMat"}, "values": {"unscreened_plasma_energy_of_free_electrons_eV": 2.75, "least_unscreened_plasma_energy_over_polarisations_eV": 2.12, "polarisation_of_plasmon_and_onset": "across c", "lowest_plasmon_eV": 13.34, "interband_onset_eV": null, "reflectance_percent": {"450 nm": 45, "550 nm": 54, "633 nm": 52, "650 nm": 50}, "permittivity_at_633_nm": {"ε1": 12, "ε2": 23}, "dip_in_reflectance": {"wavelength_nm": 690, "reflectance_percent": 48}, "interband_ε2": {"0.5 eV": 36, "0.75 eV": 27, "1 eV": 26, "1.25 eV": 34, "1.5 eV": 22, "2 eV": 24, "3 eV": 16, "5 eV": 13}, "colour_CIELAB": {"L*": 77, "a*": -2, "b*": 7, "C*": 7}, "sunlight_absorbed_by_an_opaque_piece_percent": 48, "daylight_through_a_10_nm_film_percent": 21, "width_of_hyperbolic_range_eV": 0.0, "absorption_of_a_small_sphere_in_water_um2_per_um3": {"400 to 700 nm": 12, "700 to 1350 nm": 4.8}, "mean_interband_ε2_from_800_to_2500_nm": 29}, "ground_state": {"method": "r²SCAN", "program": "dft", "energy_above_hull_meV_per_atom": 0, "magnetic_order": "antiferromagnetic"}, "notes_on_the_results": {"notes": ["The free electrons' plasma energy is 2.75 eV (3.0 across c and 2.1 along c). The plasmon is given for light polarised across c, where the crystal conducts best. That polarisation's ε₁ first rises through zero at 0.51 eV, but with an ε₂ of 27 that is too damped to count as a plasmon. The lowest zero that is sharp, or has little loss, is the plasmon at 13.34 eV.", "Up to 8 eV, the mean ε₂ of the transitions between bands has local peaks of 36 at 1.2 eV and 25 at 2.1 eV. For light polarised across c, the ε₂ of the transitions between bands is already over 1 at 0.3 eV, the lowest energy that is looked at, so no onset is given. A clear window, in which it stays under 1 just above the plasmon, is looked for only where the plasmon lies under 5 eV.", "At 633 nm, depending on the polarisation, it reflects 52% across c and 50% along c, a contrast of 2 points.", "The absorption of a small sphere of it in water has no strong, clear peak between 0.5 and 5 eV, but rises to 40 μm² per μm³ by 5 eV. The sphere's plasmon needs ε₁ near −3.5 and a small ε₂.", "From 0.53 eV to 1.00 eV, ε₁ is negative for one polarisation and positive for another, and that is the widest of several such stretches. But to count as hyperbolic it has to be larger in size than ε₂ in both, and no such range is 0.05 eV wide. Within that stretch it comes nearest at 0.80 eV, where ε is 21 + 22i across c and −6.7 + 37i along c."]}, "run_times": {"this_property": ["r²SCAN single point with independent-particle optics (8 atoms, 1,156 k-points, 51 empty bands, spin-polarised): 7.4 min on 16 vCPUs (AMD EPYC)."]}}